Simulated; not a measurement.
{"formula": "FrMnAlF6", "space_group": "Imma", "property": "lattice thermal conductivity", "of": {"temperature_K": 300}, "method": {"name": "harmonic phonons by finite displacements in r²SCAN+U", "program": "Our DFT code for the forces and phonopy 4.13 for the interpolation, with our own scripts for the force constants and sums", "known_error": "In our tests of r²SCAN, 11 of 136 crystals with a measured structure had an imaginary mode, and in 7 crystals whose lowest mode was at 20i to 73i cm⁻¹, VASP's lay within 9 cm⁻¹ of it."}, "notes": ["Wavevectors q are in the reciprocal axes of the conventional cell.", "The vibrations are calculated without spin–orbit coupling, which can shift them with such heavy atoms.", "The remaining notes are on the crystal's structure and ground state.", "Nearly all the compounds of Fr from which the hull is built are copies of like elements' compounds, so a missing competing phase is likelier than usual.", "In our tests on five chlorides and bromides, the gap in r²SCAN with a U was up to 1.5 eV too narrow. We have tested no fluoride, whose gap may be several eV too narrow.", "r²SCAN+U can choose the wrong magnetic order, or give one to a crystal that really has none."], "caution": "Some of these results are doubtful; see the notes after them.", "structure": {"cell": {"a": 7.165, "b": 7.511, "c": 10.328}, "sites": [["Fr", "4e", 0, 0.25, 0.6152], ["Mn", "4a", 0, 0, 0], ["Al", "4c", 0.25, 0.25, 0.25], ["F", "4e", 0, 0.25, 0.2865], ["F", "4e", 0, 0.25, 0.9139], ["F", "16j", 0.2175, 0.0806, 0.1293]], "relaxed_in": "r²SCAN+U (U = 1.7 eV on Mn)", "starting_structure": "a guess, made by putting other elements into another crystal's structure, with its cell estimated from like compounds, by learned potentials and a fit to DFT's volumes"}, "values": {"conductivity_W_per_m_K": null}, "ground_state": {"method": "r²SCAN+U", "program": "our DFT code", "energy_above_hull_meV_per_atom": 0, "magnetic_order": "antiferromagnetic"}, "notes_on_the_results": {"notes": ["No conductivity was calculated, since the Boltzmann equation needs every phonon to be real.", "There are imaginary modes at 1 of the 5 wavevectors that were calculated. The lowest calculated mode is 22i cm⁻¹ at the zone-boundary point q = (0, 0, 1). It has 70% of its kinetic energy on F, 15% on Fr and 15% on Mn. F moves furthest. So the crystal would probably distort at 0 K, unless zero-point motion prevents it. Heat can make such a structure stable, which harmonic phonons can't show."]}, "run_times": {"this_property": ["Our DFT code, r²SCAN+U single point, 77 runs (spin-polarised): from 33 s (18 atoms, 4×4×4 k-mesh) to 7.5 min (36 atoms, 32 k-points) on 16 vCPUs, summing to 2.9 h.", "Our DFT code, PBEsol+U single point (18 atoms, 45 k-points, spin-polarised): 32 s on 4 vCPUs (Intel Xeon).", "Our DFT code, PBEsol+U single point (18 atoms, 144 k-points, spin-polarised): 26 s on 16 vCPUs (Intel Xeon).", "Our DFT code, PBEsol+U relaxation (18 atoms, 45 k-points, spin-polarised, 6 steps): 54 s on 16 vCPUs (Intel Xeon).", "Our DFT code, PBEsol+U single point with band energies, 2 runs (18 atoms, 144 k-points, spin-polarised): 14 s (bands at 79 k-points) and 38 s (bands at 42 k-points) on 16 vCPUs.", "Our DFT code, PBEsol+U DFPT permittivity and Born charges with their ground state (18 atoms, 45 k-points, spin-polarised): 3.3 min on 16 vCPUs (Intel Xeon).", "phonopy, phonon spectrum and thermal properties from given force constants (18 atoms): 6 s on 4 vCPUs (AMD EPYC).", "phonopy, phonon density of states from given force constants (18 atoms): 3 s on 4 vCPUs (AMD EPYC).", "Together these used 49 vCPU-hours."]}}